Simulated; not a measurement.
{"formula": "In3UI7", "space_group": "P1", "property": "orbital make-up of the electronic states", "method": {"name": "r²SCAN+U (U = 1 eV on uranium), with Löwdin's projections of the states", "program": "dft", "known_error": "We haven't tested it with a U on an f shell, and without a U another choice of orbitals often changes a share by 10 to 60% of itself, and typically moves a centre by 0.1 eV, or by 0.3 for an early metal's d and 0.7 for a metal's p."}, "notes": ["The DFT code projects the states on free atoms' orbitals, made orthogonal by Löwdin's method, and our own script averages over energy, so counts and shares are approximate.", "A shell's centre is the mean energy of the middle 80% of its filled states, over all its element's atoms, and its marks are the means around their 10% and 90% points. Its count includes its share of the bonds, so a formally empty shell has one too.", "Energies are from the valence-band top, and states are counted down to −12 eV, or −17 for In 5s, In 5p, U 6d and I 5p. A shell may have gaps between its marks, so its centre is a mean and needn't be a level. Weight in a distant band can pull a mark far out, and the centre too.", "The U lowers the filled states of the shell that it acts on and raises the empty ones, so these figures depend on its size.", "In reality the 5f states of U are much changed by spin–orbit coupling and by correlation, which are left out, so their figures are only a rough guide.", "The shares of the highest filled and the lowest empty state are means over any states that are degenerate with them. Those within 0.3 eV can differ, since a flatter band nearby can outweigh that state.", "The rest of the states lies in shells that aren't named, such as most elements' outer s, or in no orbital, as between the atoms. Most metals' empty p shells aren't projected on, so their neighbours' counts and shares take in part of that weight.", "The d shell of U is wide enough to take in part of the neighbours' states, so its weight in the filled states can be too high.", "These states are calculated without spin–orbit coupling, which would split I 5p and In 5p.", "The remaining notes are on the crystal's structure and ground state.", "The ground state's moments on uranium are the spins alone, without the orbital moments that spin–orbit coupling brings. The real moments on uranium, and their order, may be quite different, or they may vanish.", "In our tests on UO₂, CeO₂ and CeF₃, the gap in r²SCAN+U was about 1 to 3 eV too narrow (against the measured gaps in Chen and Kaltsoyannis, J. Phys. Chem. C 126, 11426, 2022; Lukens et al., Chemical Science, 2023; and Itoh et al., Journal of Luminescence, 2009).", "r²SCAN+U can choose the wrong magnetic order, or give one to a crystal that really has none."], "caution": "The crystal's structure or ground state is in some doubt; see the notes after the results.", "values": {"filled_shells": {"In 5s": {"electrons_per_atom": 1.9, "centre_eV": -2.81, "lower_mark_eV": -4.7, "upper_mark_eV": -0.3}, "In 5p": {"electrons_per_atom": 1.0, "centre_eV": null, "lower_mark_eV": null, "upper_mark_eV": -1.0}, "U 6d": {"electrons_per_atom": 2.3, "centre_eV": null, "lower_mark_eV": null, "upper_mark_eV": -1.4}, "U 5f": {"electrons_per_atom": 2.8, "centre_eV": -1.46, "lower_mark_eV": -2.3, "upper_mark_eV": -0.7}, "I 5p": {"electrons_per_atom": 5.2, "centre_eV": -1.98, "lower_mark_eV": -3.6, "upper_mark_eV": -0.8}}, "shares_within_0.3_eV_of_the_valence_band_top_percent": {"I 5p": 55, "In 5s": 33, "U 5f": 5, "In 5p": 4, "U 6d": 2, "the rest": 1}, "shares_within_0.3_eV_of_the_conduction_band_bottom_percent": {"U 5f": 84, "I 5p": 11, "In 5p": 1, "U 6d": 1, "In 5s": 1, "the rest": 1}, "shares_of_the_highest_filled_state_percent": {"I 5p": 59, "In 5s": 29, "U 5f": 7, "In 5p": 4, "the rest": 1}, "shares_of_the_lowest_empty_state_percent": {"U 5f": 90, "I 5p": 8, "In 5p": 1, "the rest": 1}, "other_spins_edge_below_the_valence_band_top_eV": 0.01, "other_spins_edge_above_the_conduction_band_bottom_eV": 1.22, "top_and_bottom_have_opposite_spins": false}, "structure": {"cell": {"a": 7.534, "b": 8.797, "c": 8.971, "alpha": 110.21, "beta": 104.14, "gamma": 107.31}, "sites": [["In", "1a", 0, 0, 0], ["In", "1a", 0.1649, 0.8119, 0.541], ["In", "1a", 0.5387, 0.3518, 0.1717], ["U", "1a", 0.8383, 0.3987, 0.7094], ["I", "1a", 0.1191, 0.2137, 0.7467], ["I", "1a", 0.2462, 0.7285, 0.8848], ["I", "1a", 0.4467, 0.1141, 0.4069], ["I", "1a", 0.6395, 0.1287, 0.8491], ["I", "1a", 0.6897, 0.6559, 0.6036], ["I", "1a", 0.8106, 0.6377, 0.0577], ["I", "1a", 0.9602, 0.3598, 0.3833]], "relaxed_in": "r²SCAN+U (U = 1 eV on uranium)", "starting_structure": "a calculated one from the Alexandria database"}, "ground_state": {"method": "r²SCAN+U", "program": "dft", "energy_above_hull_meV_per_atom": 92, "magnetic_order": "ferromagnetic", "kind_of_order_is_decided_in_this_method": false}, "notes_on_the_results": {"notes": ["Part of In 5p lies far down, among the s bands, which pull its lower mark down to −12.2 eV, and can pull its centre too, which comes out at −3.65 eV, so neither is given as a value.", "Part of U 6d lies far down, among the s bands, which pull its lower mark down to −12.1 eV, and can pull its centre too, which comes out at −3.63 eV, so neither is given as a value.", "The remaining notes are on the crystal's structure and ground state.", "The crystal's relaxation moved far from the starting structure.", "The crystal's relaxation began in space group Cm with 11 atoms in the primitive cell, and didn't keep that symmetry.", "The magnetic order is undecided, since the lowest states are too close to rank with confidence.", "The electrons with a U may settle in several states, and this is the lowest that a search found in this cell. An order of f orbitals can distort a crystal far more here than it really does."]}, "run_times": {"this_property": ["r²SCAN+U single point with density of states (11 atoms, 80 k-points, 504-point k-mesh for the density of states, spin-polarised): 8.5 min on 16 vCPUs (AMD EPYC)."]}}